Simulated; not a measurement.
{"formula": "Y2NbRu5Si2", "space_group": "P4/mbm", "property": "Bader charges", "method": {"name": "r²SCAN, with Bader's analysis of the density", "program": "our DFT code", "known_error": "In our tests on over 100 crystals, our DFT code's and VASP's mean charges of an element differed by 0.01 e in the median, and by about 0.3 e at most, in perchlorates, where our DFT code's match a calculation with all the electrons."}, "notes": ["A Bader charge is not an oxidation state: in a salt it's usually smaller, and in an alloy it also counts how the atoms share the space.", "Our own script averages the atoms' charges, and gives any maximum of the density on a bond between two like atoms of a non-metal or metalloid to those atoms.", "Electrons between the atoms, as in an electride, count as an atom's unless the density has a maximum there."], "values": {"mean_charges_e": {"Y": 1.68, "Nb": 1.19, "Ru": -1.09, "Si": 0.45}, "mean_basin_volumes_Å3": {"Y": 13.7, "Nb": 14.0, "Ru": 19.7, "Si": 10.9}}, "structure": {"cell": {"a": 10.021, "c": 3.218}, "sites": [["Y", "4g", 0.1734, 0.6734, 0], ["Nb", "2a", 0, 0, 0], ["Ru", "2c", 0, 0.5, 0.5], ["Ru", "8j", 0.0679, 0.2084, 0.5], ["Si", "4g", 0.3742, 0.8742, 0]], "relaxed_in": "r²SCAN", "starting_structure": "a calculated one from the Alexandria database"}, "ground_state": {"method": "r²SCAN", "program": "our DFT code", "energy_above_hull_meV_per_atom": 0, "magnetic_order": "none"}, "run_times": {"this_property": ["Our DFT code, r²SCAN single point with Bader charges (20 atoms, 288 k-points): 32 s on 16 vCPUs (Intel Xeon)."]}}